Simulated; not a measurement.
{"formula": "KYW2O8", "space_group": "C2/c", "property": "spin–orbit splittings at the band edges", "method": {"name": "r²SCAN with spin–orbit coupling", "program": "dft", "known_error": "In our tests on 11 semiconductors with no atom heavier than tellurium, r²SCAN's split-off energies were typically 5% under the measured ones (in Carrier and Wei, arXiv:cond-mat/0403409), while its gaps are usually too narrow, and its spin splittings have had only one test against measurement (Sakano et al., arXiv:1205.3005)."}, "notes": ["The bands, and so the gap, were made self-consistent with spin–orbit coupling, with no atom moved.", "The crystal has an inversion, which with time reversal keeps every level twofold, so no band's spins are split.", "Coordinates of k are in the reciprocal axes of the conventional cell.", "The remaining notes are on the crystal's structure and ground state.", "In a wide-gap oxide of Ti, V, Nb, Ta, Mo or W, the gap in r²SCAN is typically 0 to 15% below the measured edge of absorption, by our tests."], "caution": "The crystal's structure or ground state is in some doubt; see the notes after the results.", "values": {"r²SCAN_gap_without_the_coupling_eV": 4.11, "r²SCAN_gap_with_the_coupling_eV": 4.09, "valence_top_at": "near k = (0.08, 1, −0.08)", "conduction_bottom_at": "near k = (0, 0.5, 0)", "valence_spin_splitting_meV": 0, "valence_spin_splitting_coefficient_α_eV_Å": 0, "conduction_spin_splitting_meV": 0, "conduction_spin_splitting_coefficient_α_eV_Å": 0}, "measured": ["Measured: band gap 4.3 eV (single crystal)."], "structure": {"cell": {"a": 10.662, "b": 10.365, "c": 7.551, "beta": 130.82}, "sites": [["K", "4e", 0, 0.2009, 0.25], ["Y", "4e", 0, 0.7722, 0.25], ["W", "8f", 0.1966, 0.5007, 0.736], ["O", "8f", 0.0236, 0.3919, 0.9707], ["O", "8f", 0.126, 0.0812, 0.6881], ["O", "8f", 0.1912, 0.4245, 0.4435], ["O", "8f", 0.2253, 0.1573, 0.126]], "relaxed_in": "r²SCAN", "starting_structure": "a calculated one from the Materials Project"}, "ground_state": {"method": "r²SCAN", "program": "dft", "energy_above_hull_meV_per_atom": 0, "magnetic_order": "none"}, "notes_on_the_results": {"notes": ["Without the coupling, neither edge is a threefold level that lies clear of the other bands, so no split-off energy is given.", "The remaining notes are on the crystal's structure and ground state.", "Learned potentials relaxed some other structures of this formula and put them higher, and DFT didn't calculate them, so one may still be lower."]}, "run_times": {"this_property": ["r²SCAN+SOC single point with band energies (24 atoms, 3×3×3 k-mesh, with a search for the band edges over many further k-points): 16 s on 16 vCPUs (AMD EPYC)."]}}